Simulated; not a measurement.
{"formula": "Mg2VBr6", "space_group": "P-31m", "property": "magnetic ground state among collinear orders", "method": {"name": "r²SCAN+U+rVV10 (U = 1 eV on V)", "program": "dft", "known_error": "On oxides and halides with a U in our tests, it told rightly whether a magnet has a net moment or is an antiferromagnet in 158 of 184, missed measured ordered moments by 0.3 μB on average, and gave an order to 10 of 11 that really have none. Its competing phases and elements may have used any of our builds. Put on one zero, their energies agreed within 0.13 meV per atom in nine of ten, but about one magnetic run in fifty ended in another state."}, "notes": ["The moments are spins alone, and a site's is that within a sphere whose radius is about 0.4 of its atom's shortest bond.", "In our tests on five chlorides and bromides, the gap in r²SCAN with a U was up to 1.5 eV too narrow."], "caution": "Some of these results are doubtful; see the notes after them.", "structure": {"cell": {"a": 6.608, "c": 6.237}, "sites": [["Mg", "2c", "1/3", "2/3", 0], ["V", "1a", 0, 0, 0], ["Br", "6k", 0.3315, 0, 0.2398]], "relaxed_in": "r²SCAN+U+rVV10 (U = 1 eV on V)", "starting_structure": "a guess, made by putting other elements into another crystal's structure, and relaxing or resizing it with learned potentials"}, "values": {"magnetic_order": "antiferromagnetic", "kind_of_order_is_decided_in_this_method": true, "net_moment_μB_per_formula_unit": 0.0, "site_moments_μB": {"V": [2.59, -2.59]}, "list_of_orders": [{"order": "the ground state's order (spins opposed in all of the V–V pairs at 6.24 Å and 2/3 at 6.61 Å)", "energy_meV_per_magnetic_atom": -0.9}, {"order": "spins opposed in none of the V–V pairs at 6.24 Å and 2/3 at 6.61 Å", "energy_meV_per_magnetic_atom": -0.8}, {"order": "spins opposed in all of the V–V pairs at 6.24 Å and none at 6.61 Å", "energy_meV_per_magnetic_atom": -0.1}, {"order": "parallel spins", "energy_meV_per_magnetic_atom": 0}]}, "ground_state": {"method": "r²SCAN+U+rVV10", "program": "dft", "energy_above_hull_meV_per_atom": 0}, "notes_on_the_results": {"notes": ["By their coarse meshes of k-points, the list's energies can be several meV off.", "The lowest orders that were compared lie within 1 meV per magnetic atom of each other, so in this method the crystal would order only below about 10 K, if at all, unless other pairs of spins couple more strongly.", "Spins are opposed in all of the V–V pairs at 6.24 Å and in 2/3 at 6.61 Å. The spins form alternating (101) layers, 4.2 Å apart. With its spins parallel, the net moment is 3.00 μB per formula unit, which counts the spin outside the spheres too.", "This is the lowest state found from nine collinear starts. The list's distances and energies, per V, are from rougher runs with fewer k-points, on the structure relaxed from parallel spins. With the full k-points, and relaxed only where that promised a gain, this state lies 0.9 meV per V below parallel spins. Relaxing this order promised next to no gain, so its structure is the one to which the parallel start relaxed. The list leaves out the state without moments, which lies at +3004."]}}